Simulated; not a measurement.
{"formula": "BaMn2FeSi2O9", "space_group": "C2", "property": "lattice thermal conductivity", "of": {"temperature_K": 600}, "method": {"name": "the phonons' Boltzmann equation with three-phonon, four-phonon and isotope scattering but none by spins, and wave-like tunnelling between branches, on forces from r²SCAN+U", "program": "The DFT code, phono3py 4.13 and FourPhonon 1.3, with our own scripts for the force constants", "known_error": "In our tests near 300 K, some in PBEsol, crystals that were too anharmonic for this method or had imaginary modes came out at 0.3 to 4 times the measured value."}, "notes": ["The crystal is taken as perfectly ordered, and any mixing of its elements on one kind of site, as in a solid solution, would usually lower the conductivity, and greatly if their masses differ widely.", "The forces are those of the ferrimagnetic state that was calculated, at 0 K. Heat that the spins carry is left out, and so is their scattering of phonons. That scattering would lower the lattice's part, above all where the spins are disordered. In our test at 300 K, MnF₂, MnO and MnTe, and NiO and Fe₂O₃ with a U, came out at 0.7 to 1.4 times their measured conductivities, but Cr₂O₃ at 3.4 times.", "An element's sites are numbered in the order in which the structure lists them.", "Wavevectors q are in the reciprocal axes of the conventional cell.", "The remaining notes are on the crystal's structure and ground state.", "In our tests on oxides, the gap in r²SCAN with a U missed measured ones by 0.5 eV on average, and was about as often too wide as too narrow.", "r²SCAN+U can choose the wrong magnetic order, or give one to a crystal that really has none.", "With a U, an order of the d orbitals can distort a crystal far more than it really does."], "caution": "Some of these results are doubtful; see the notes after them.", "structure": {"cell": {"a": 20.264, "b": 6.947, "c": 5.396, "beta": 96.05}, "sites": [["Ba", "4c", 0.2188, 0, 0.2377], ["Mn", "2a", 0, 0.251, 0], ["Mn", "2a", 0, 0.7813, 0], ["Mn", "2b", 0, 0.0321, 0.5], ["Mn", "2b", 0, 0.5109, 0.5], ["Fe", "4c", 0.1407, 0.4959, 0.2068], ["Si", "4c", 0.134, 0.7786, 0.7036], ["Si", "4c", 0.1392, 0.2313, 0.703], ["O", "4c", 0.042, 0.04, 0.203], ["O", "4c", 0.0483, 0.4794, 0.1793], ["O", "4c", 0.0533, 0.7738, 0.6735], ["O", "4c", 0.0592, 0.2565, 0.671], ["O", "4c", 0.1601, 0.0028, 0.713], ["O", "4c", 0.166, 0.6908, 0.4678], ["O", "4c", 0.1658, 0.6924, 0.9667], ["O", "4c", 0.1731, 0.3122, 0.9665], ["O", "4c", 0.1752, 0.3126, 0.4718]], "relaxed_in": "r²SCAN+U (U = 1.7 eV on Mn and 2.5 eV on Fe)", "starting_structure": "a calculated one from the Alexandria database"}, "values": {"conductivity_W_per_m_K": null}, "ground_state": {"method": "r²SCAN+U", "program": "dft", "energy_above_hull_meV_per_atom": 12, "magnetic_order": "ferrimagnetic"}, "notes_on_the_results": {"notes": ["The conductivity isn't settled, since at 600 K the calculated widths of its phonons are on average 11.3% of their frequencies, and we trust this perturbation theory only up to 8%. Without four-phonon scattering, whose calculated rates are unsure once they are so high, the mean width would be 7.4%. The fitted force constants give no imaginary phonon.", "The solution itself came to 1.22 W/(m K), as a mean over directions. That and the figures below may be far off, and count as no values. In our tests, crystals that were too anharmonic mostly came out at 0.4 to 0.9 times their measured conductivities, but CuI at 4 times. The force constants were fitted to the forces in 142 randomly displaced supercells, with Born charges found by perturbation theory with PBEsol+U, on the crystal as relaxed in that, with a U of 3.5 eV on Fe and 3.9 eV on Mn.", "By direction, the solution came to 0.84 W/(m K) along a, 1.38 along b and 1.46 along c.", "The heat capacity is 2.96 MJ/(m³ K). In displacements as large as classical thermal motion's, the cubic forces are 21% of the harmonic ones. The strongest bonds set that figure, which says little of a loosely held atom. Over all the modes, most of which carry little heat, the phonons' widths are on average 11.3% of their frequencies, and would be 7.4% without four-phonon scattering. Four-phonon collisions make 28% of the scattering of those that carry the heat.", "Half of the heat is carried by phonons below 91 cm⁻¹, and nine tenths below 556, in a spectrum that reaches 1079 and whose widest gap runs from 677 to 845. Half is carried by free paths of over 0.77 nm, in modes that hold 1.8% of the heat capacity. Half is carried by phonons that are faster than 2.2 km/s, and half by those that live longer than 0.41 ps. These medians follow whichever modes still carry the heat, so more scattering can raise them.", "By frequency, in steps of 100 cm⁻¹ from zero, the shares of the heat are 51, 15, 7, 3, 9, 6, 2, 0, 1 and 2%, with 3% above 1000. By branch, counted from the lowest at each wavevector, the first 6 carry 11, 19, 13, 3, 2 and 1%, and the other 84 together 50%.", "These are the 8 modes with the largest shares of the heat on this mesh of 210 wavevectors, each with its number of equivalent wavevectors, its frequency, speed and lifetime, and their joint share: branch 3 at q = (1/3, 0, 0), ×2, 30 cm⁻¹, 5.2 km/s, 8.5 ps, 6.8%; branch 3 at q = (0, 0, 1/7), ×2, 63 cm⁻¹, 5.8 km/s, 2.6 ps, 5.1%; branch 1 at q = (1/3, 0, −1/7), ×2, 31 cm⁻¹, 3.1 km/s, 9.7 ps, 4.6%; branch 2 at q = (1/3, 0, 0), ×2, 17 cm⁻¹, 2.8 km/s, 14 ps, 3.2%; branch 2 at q = (0, 1/5, 0), ×2, 33 cm⁻¹, 3.4 km/s, 3.6 ps, 2.6%; branch 2 at q = (1/3, 1/5, 0), ×4, 37 cm⁻¹, 3.2 km/s, 2.2 ps, 2.2%; branch 2 at q = (1/3, 0, 1/7), ×2, 37 cm⁻¹, 3.0 km/s, 5.5 ps, 2.1%; branch 4 at q = (1/3, 0, −1/7), ×2, 67 cm⁻¹, 5.8 km/s, 0.90 ps, 1.5%. The modes nearest Γ also stand for the longer waves that the mesh misses, so their shares, and those of the lowest frequencies, depend on the mesh. The four-phonon rates are sampled at random, so the lifetime and share of a mode that is scattered mostly that way can be far off.", "It would be 20% higher without four-phonon scattering, the same with one isotope of each element, and the same by relaxation times, which treat every collision as resisting the flow. Tunnelling between modes gives 69% of it, or 0.84 W/(m K), which is left out of the shares of the heat above. Our own correction for the longest sound waves, which phono3py's mesh samples poorly, gives 3% of the conductivity. In grains of 100 nm, whose walls scatter every phonon, it is 1.19 W/(m K), or 98% as much. That includes 0.84 W/(m K) of tunnelling, which was calculated again with the walls' scattering added to the modes' widths. Of the heat in those grains, tunnelling aside, half is carried below 118 cm⁻¹ and nine tenths below 568, and the lowest three branches carry 40%. With tunnelling, the conductivity within such a grain is 0.79 W/(m K) along a, 1.37 along b and 1.43 along c. Tunnelling isn't calculated again for the mean values without four-phonon scattering and with one isotope of each element, but is held at 0.84 W/(m K).", "By the fitted force constants, the lowest optical mode at Γ is 70 cm⁻¹, with 45% of its kinetic energy on O (13% on O3), 19% on Si (11% on Si1), 17% on Ba and 11% on Fe; and the lowest mode of the waves that double the cell, at the zone-boundary point q = (1, 0, 0), is 31 cm⁻¹, moving the atoms mostly along b, with 40% of its kinetic energy on O, 30% on Ba and 18% on Si. Under 40 cm⁻¹ the fit can be off by tens of cm⁻¹, and can hide a weak instability. A mode can be low because its atoms are heavy, so these shares needn't show which atom is held most loosely.", "At 600 K its phonons are strongly damped. Heat then also shifts their frequencies, which is left out, and can change the value by a third or more.", "In its harmonic spectrum, by frozen waves, a mode at Γ or on the zone's boundary is too soft, beside the calculation's noise, to be sure of its frequency or that it's real.", "The remaining notes are on the crystal's structure and ground state.", "The crystal's relaxation began in space group C2/m with 30 atoms in the primitive cell, and didn't keep that symmetry."]}, "run_times": {"this_property": ["Drawing of randomly displaced supercells: 6 s on 4 vCPUs (AMD EPYC).", "r²SCAN+U single point, 146 runs (spin-polarised): from 26 s (90 atoms, 6 k-points) to 5.7 min (150 atoms, 2×2×2 k-mesh) on 16 vCPUs, summing to 4.0 h.", "PBEsol+U single point, 2 runs (30 atoms, 30 k-points, spin-polarised): 24 to 89 s each on 4 vCPUs.", "PBEsol+U single point, 2 runs (30 atoms, 120 k-points, spin-polarised): 40 to 88 s each on 16 vCPUs (Intel Xeon).", "PBEsol+U search for the lowest filling of the orbitals (30 atoms, 9 k-points, spin-polarised, light settings): 51 s on 4 vCPUs (Intel Xeon).", "PBEsol+U relaxation (30 atoms, 48 k-points, spin-polarised, 6 steps): 44 s on 16 vCPUs (AMD EPYC).", "PBEsol+U single point with band energies, 2 runs (30 atoms, 120 k-points, spin-polarised): 92 s (bands at 125 k-points) and 1.7 min (bands at 66 k-points) on 16 vCPUs (Intel Xeon).", "PBEsol+U DFPT permittivity and Born charges with their ground state (30 atoms, 75 k-points, further k-points of its own for the field's response, spin-polarised): 4.3 min on 16 vCPUs (Intel Xeon).", "phono3py and FourPhonon, phonon Boltzmann transport with three-phonon scattering and randomly sampled four-phonon processes, after a fit of force constants to given forces (30 atoms, 210 three-phonon q-points): 23 min on 32 vCPUs (AMD EPYC).", "Together these used 78 vCPU-hours."]}}